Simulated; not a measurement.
{"subject": "Diffusion of one Cu adatom on Mo(110) with Cu in a quarter of its top layer", "series": ["Adatoms on Mo(110) with Cu in a quarter of its top layer, in which the adatom changes", "Cu adatoms on Mo(110), with a solute in a quarter of its top layer, in which the solute changes"], "substrate": "The cell has Cu₄Mo₆₀ and one adatom, in 10.89 × 10.89 Å at 109°, and is 22.2 Å high. It was cut from the bcc crystal (a = 3.143 Å in r²SCAN+rVV10), with close-packed rows along x, and its lowest 32 atoms are held. The added element's arrangement is a chosen model, p(2×2), and wasn't compared with others, such as mixed, clustered or misfitted ones. The clean slab was relaxed in each semilocal method, also from one random shake, which found nothing lower by over 0.02 eV. No other reconstruction was tried, whatever the real face does.", "method": {"r²SCAN+rVV10": "Plane-wave PAW in the DFT code, with a cutoff of 450 eV (the middle of a smooth one), 3 × 3 k-points centred on Γ, Gaussian smearing of 0.15 eV extrapolated to zero, and a dipole correction. Sites and saddles were run without spin, unless a test of each found a lower magnetic state. Each site and saddle is converged to 0.03 eV/Å on DFT's own forces, and each saddle's DFT curvature along its path is negative or nearly zero, unless a doubt says otherwise. Forces had an SCF tolerance of 1e-6 eV an atom, which is looser than the default. Each energy had the default, and the program's search for lower electronic states.", "PBEsol": "Converged in the same way at its own lattice constant (-0.4%), with a cutoff of 420 eV. Its points began at r²SCAN+rVV10's, and it had no search of its own for other sites or paths.", "RPBE": "Converged in the same way at its own lattice constant (+1.0%), with a cutoff of 420 eV. r²SCAN+rVV10's points didn't give its barriers, so it had a search of its own, from those paths.", "search": "The learned potential PET-MAD-S v1.6.0, corrected to this case's 25 r²SCAN+rVV10 points, proposed the structures. From 14 unlike places it found 2 sites and traced 5 paths between sites, and 5 exchanges with one surface atom, of which DFT followed the lowest if it came within about 0.6 eV of the hops. Every energy here is DFT's, but which sites a saddle joins, and the stability of each point in other directions, rest on that corrected potential.", "left_out": "The energies have no zero-point or thermal part, and no spin–orbit coupling. The cell is neutral, and the surface has no defects but those named."}, "known_errors": ["No measurement on a strained, capped, alloyed or partly covered metal was compared. Against 87 measured barriers on flat faces, mostly of metals, r²SCAN+rVV10's median error is 26% (0.08 eV), more often too high than too low, which misses our mark of 20%. Between cases that share an adatom or a substrate and differ by over 0.1 eV, it has the right order in 169 of 186 pairs, with a mean error of 47% of the mean difference. The measurements have errors too, and those of different laboratories sometimes differ severalfold. On the 67 that all three have, the median errors are 25% in r²SCAN+rVV10, 26% in PBEsol and 19% in RPBE.", "Against 26 measured adsorption energies of metal atoms, nearly all on metals, r²SCAN+rVV10's median error is 26% (0.53 eV; always guessing the measured median gives 15%), and it binds too strongly in 21. That misses our mark of 10%.", "A harder search from other starts, begun on another potential, was made for 24 random cases of this sort. It changed none of 31 barriers by over 0.03 eV, and 2 more had a value in only one of the searches. Rearranged structures are only met by chance, and it met one over 0.1 eV below the usual search's lowest in 1 of those cases. In one its lowest site was 1.6 eV (20%) higher.", "In 15 random cases on flat metals, two more layers with a finer k-mesh and more vacuum changed barriers by a mean of 0.01 eV (2% of their mean size) and at most 0.03 eV, and adsorption energies by a mean of 0.04 eV (1% or less of their mean size) and at most 0.14 eV. In 1 case the larger cell gave no barrier. In one more the two cells' lowest sites were unlike structures, 2.8 eV apart.", "In 11 random cases on flat metals, a wider cell changed barriers by a mean of 0.01 eV (3% of their mean size) and at most 0.07 eV, and adsorption energies by a mean of 0.04 eV (1% of their mean size) and at most 0.11 eV. In one more the two cells' lowest sites were unlike structures, 1.1 eV apart."], "meanings": "An adsorption energy is from the clean slab and the free atom, and is negative where the atom binds. A barrier for hopping is the highest saddle on the lowest route that was found from the adatom's lowest site to a copy of it, less that site's energy. A structure counts as rearranged, and not as a site, if an atom of the slab has left its place, or if the adatom lies over 2 Å below where it would touch the slab from above (by covalent radii). In an exchange the adatom takes a surface atom's place, and that atom becomes the adatom. Its barrier also counts from the lowest site.", "doubts": ["Some of these results are doubtful; see the notes after them."], "energies_eV": {"barrier for hopping, in the easiest direction": {"r²SCAN+rVV10": 0.436, "PBEsol": 0.417, "RPBE": 0.354}, "barrier for exchange with a surface atom": {"r²SCAN+rVV10": 1.027, "PBEsol": 0.974, "RPBE": 0.828}, "adsorption energy": {"r²SCAN+rVV10": -3.803, "PBEsol": -3.778, "RPBE": -2.921}}, "agreement_between_methods": ["The barrier for hopping spans 0.082 eV among these 3 methods, or 20% of their mean size.", "The adsorption energy spans 0.882 eV among these 3 methods, or 25% of their mean size.", "Of the easiest hop and exchange, the easiest hop is lower in r²SCAN+rVV10, PBEsol and RPBE.", "They agree on the sign of each energy that more than one of them gives."], "rates_per_second": {"about": "At 25, 100, 250 and 400 °C, for crossing one copy of that saddle from the site that its barrier counts from, by transition-state theory with no tunnelling or recrossing. Every method takes r²SCAN+rVV10's prefactors, which treat the adatom alone, on a held slab, as a quantum harmonic oscillator. The prefactors haven't been checked against measurements, and an error of 0.1 eV in a barrier changes a rate 49-fold at 25 °C and 5.6-fold at 400 °C.", "hopping, in the easiest direction": {"prefactor": "2.7e12, 2.7e12, 2.7e12, 2.7e12 (from vibrations of 2.3, 3.9 and 5.1 THz at the site, and 3.1 and 5.4 THz across the saddle)", "r²SCAN+rVV10": "1.1e5, 3.5e6, 1.7e8, 1.4e9", "PBEsol": "2.4e5, 6.2e6, 2.6e8, 2.0e9", "RPBE": "2.8e6, 4.4e7, 1.0e9, 6.0e9", "fastest_over_slowest": "24, 13, 6.2, 4.1"}, "exchange with a surface atom": {"prefactor": "2.7e12, 2.7e12, 2.7e12, 2.7e12 (assumed to be that for hopping in the easiest direction, so these rates may be tenfold off or more)", "r²SCAN+rVV10": "1.2e-5, 3.6e-2, 3.4e2, 5.5e4", "PBEsol": "9.2e-5, 1.9e-1, 1.1e3, 1.4e5", "RPBE": "2.7e-2, 1.8e1, 2.8e4, 1.7e6", "fastest_over_slowest": "2.3e3, 4.9e2, 83, 31"}}, "routes_in_r²SCAN+rVV10": {"barrier for hopping, in the easiest direction": "Routes of this height span the whole plane. On the corrected potential one of them has 2 moves, of 2.9 and 2.5 Å, and advances by (-5.5, 0.0) Å.", "barrier for exchange with a surface atom": "On the corrected potential the Cu atom that is pushed out ends 2.8 Å from where the adatom was."}, "sites_and_saddles_in_r²SCAN+rVV10": {"lowest site": {"place": "a long bridge (the lattice's own site)", "nearest_neighbours_A": "1 Cu at 2.34, 1 Mo at 2.51, 2 Mo at 2.73", "height_over_the_clean_slab's_outermost_atom_A": 1.68, "most_displaced_atom_of_the_slab": "Cu, by 0.20 Å", "adatom's_Bader_charge_e": -0.25, "adatom's_Hirshfeld_moment_muB": 0.0, "change_in_the_work_function_eV": -0.06, "atoms_around_the_adatom_A": "Cu 0.00 0.00 0.00; Cu 0.92 1.30 -1.72; Mo -1.08 -1.52 -1.69; Mo 1.67 -1.40 -1.65; Mo -1.88 1.11 -1.65; Mo -0.13 -0.18 -3.78; Mo 3.58 1.13 -1.68; Mo -0.13 3.75 -1.68"}, "saddle of the hop": {"energy_over_the_lowest_site_eV": 0.436, "place": "a short bridge", "nearest_neighbours_A": "1 Mo at 2.46, 1 Mo at 2.51", "height_over_the_clean_slab's_outermost_atom_A": 2.01, "most_displaced_atom_of_the_slab": "Mo, by 0.09 Å", "adatom's_Bader_charge_e": -0.25, "adatom's_Hirshfeld_moment_muB": 0.0, "change_in_the_work_function_eV": -0.15, "adatom's_rough_share_of_the_motion_along_the_path": 0.98, "atoms_around_the_adatom_A": "Cu 0.00 0.00 0.00; Mo -1.38 -0.05 -2.04; Mo 1.51 -0.10 -2.00; Cu 0.55 2.45 -1.99; Mo -0.34 -2.62 -1.99; Mo -2.18 2.48 -1.99; Cu 2.37 -2.67 -2.02"}, "saddle of the exchange": {"energy_over_the_lowest_site_eV": 1.027, "nearest_neighbours_A": "1 Cu at 2.26, 1 Mo at 2.53, 2 Mo at 2.58", "height_over_the_clean_slab's_outermost_atom_A": 1.27, "most_displaced_atom_of_the_slab": "Cu, by 1.71 Å, with its neighbours 1 Cu at 2.26, 1 Mo at 2.53, 2 Mo at 2.58 Å", "adatom's_Bader_charge_e": -0.35, "adatom's_Hirshfeld_moment_muB": 0.0, "change_in_the_work_function_eV": 0.18, "adatom's_rough_share_of_the_motion_along_the_path": 0.43, "atoms_around_the_adatom_A": "Cu 0.00 0.00 0.00; Cu -1.30 -1.84 0.00; Mo 1.26 1.78 -1.29; Mo 2.05 -0.92 -1.27; Mo -1.55 1.63 -1.27; Mo 0.27 0.38 -3.34; Mo 0.25 -3.47 -1.27; Mo -3.36 -0.92 -1.27; Mo 1.11 -2.17 -3.35; Mo -2.41 0.32 -3.35"}, "other site 1": {"energy_over_the_lowest_site_eV": 0.197, "place": "0.3 Å from a long bridge (the lattice's own site)", "nearest_neighbours_A": "2 Mo at 2.48, 1 Cu at 2.51", "height_over_the_clean_slab's_outermost_atom_A": 1.76, "most_displaced_atom_of_the_slab": "Mo, by 0.14 Å", "adatom's_Bader_charge_e": -0.25, "adatom's_Hirshfeld_moment_muB": 0.0, "change_in_the_work_function_eV": -0.04, "atoms_around_the_adatom_A": "Cu 0.00 0.00 0.00; Mo -1.27 -1.20 -1.76; Mo 0.71 1.60 -1.76; Cu 1.50 -1.06 -1.71; Mo -2.08 1.47 -1.73; Mo -0.22 0.15 -3.80; Mo 3.36 1.49 -1.76; Mo -0.28 -3.66 -1.76"}}, "in_the_other_searches": {"RPBE": {"lowest site": {"place": "a long bridge (the lattice's own site)", "nearest_neighbours_A": "1 Cu at 2.43, 1 Mo at 2.56, 2 Mo at 2.81", "size_of_the_adatom's_moment_muB": 0.0}, "saddle of the easiest hop": {"place": "a short bridge", "nearest_neighbours_A": "1 Cu at 2.39, 1 Mo at 2.50", "size_of_the_adatom's_moment_muB": 0.0}}}, "clean_surface": {"work_function_eV": {"r²SCAN+rVV10": 4.51, "PBEsol": 4.51, "RPBE": 4.25}, "top_layer's_d_band_centre_from_the_Fermi_level_eV": {"r²SCAN+rVV10": {"Cu": -2.76, "Mo": -0.18}}}, "free_atom": {"moment_muB": {"r²SCAN+rVV10": 1.0, "PBEsol": 1.0, "RPBE": 1.0}}, "notes_on_the_results": {"doubts": ["The separate search in RPBE gave a lower barrier for exchange with a surface atom. Its saddle isn't quite r²SCAN+rVV10's, so the difference may be a missed path's, and not the functional's."]}, "run_times": ["r²SCAN+rVV10 relaxation of a bulk metal in the DFT code (1 atoms): 9 s on 8 vCPUs (AMD EPYC).", "r²SCAN+rVV10 relaxation of a clean slab (64 atoms): 422 s on 16 vCPUs (AMD EPYC).", "search for sites and paths on the learned potential PET-MAD-S v1.6.0 (65 atoms): 302 s on 8 vCPUs (Intel Xeon).", "r²SCAN+rVV10 single points that steer the search in the DFT code, 4 runs (65 atoms): 47 to 215 s each on 16 vCPUs (AMD EPYC, Intel Xeon).", "search for sites and paths on the learned potential PET-MAD-S v1.6.0, corrected to the DFT points so far, 6 runs (65 atoms): 339 to 585 s each on 8 vCPUs (AMD EPYC, Intel Xeon).", "r²SCAN+rVV10 points that settle a minimum, and its search for lower states, in the DFT code, 2 runs (65 atoms): 636 to 1,142 s each on 16 vCPUs (Intel Xeon).", "r²SCAN+rVV10 points that settle a saddle, and its search for lower states, in the DFT code, 3 runs (65 atoms): 713 to 1,394 s each on 16 vCPUs (AMD EPYC, AMD EPYC 9755, Intel Xeon).", "r²SCAN+rVV10 single point of a clean slab, with the search for lower states, in the DFT code (64 atoms): 576 s on 16 vCPUs (AMD EPYC).", "r²SCAN+rVV10 states of a free atom in the DFT code (1 atoms): 31 s on 8 vCPUs (AMD EPYC).", "r²SCAN+rVV10 single points for the adatom's vibrations in the DFT code, 2 runs (65 atoms): 275 to 328 s each on 16 vCPUs (AMD EPYC, Intel Xeon 6975P-C).", "PBEsol relaxation of a bulk metal in the DFT code (1 atoms): 7 s on 8 vCPUs (AMD EPYC).", "PBEsol relaxation of a clean slab, 2 runs (64 atoms): 32 to 422 s each on 16 vCPUs (AMD EPYC).", "PBEsol single point of a clean slab, with the search for lower states, in the DFT code (64 atoms): 243 s on 16 vCPUs (AMD EPYC).", "PBEsol states of a free atom in the DFT code (1 atoms): 11 s on 8 vCPUs (AMD EPYC).", "PBEsol points that settle a minimum, and its search for lower states, in the DFT code, 2 runs (65 atoms): 254 to 558 s each on 16 vCPUs (AMD EPYC, AMD EPYC 9755).", "PBEsol points that settle a saddle, and its search for lower states, in the DFT code, 3 runs (65 atoms): 291 to 527 s each on 16 vCPUs (AMD EPYC, Intel Xeon).", "RPBE relaxation of a bulk metal in the DFT code (1 atoms): 7 s on 8 vCPUs (AMD EPYC).", "RPBE relaxation of a clean slab, 2 runs (64 atoms): 35 to 375 s each on 16 vCPUs (AMD EPYC, Intel Xeon).", "RPBE single point of a clean slab, with the search for lower states, in the DFT code (64 atoms): 335 s on 16 vCPUs (AMD EPYC).", "RPBE states of a free atom in the DFT code (1 atoms): 11 s on 8 vCPUs (AMD EPYC).", "RPBE points that settle a minimum, and its search for lower states, in the DFT code, 2 runs (65 atoms): 480 to 721 s each on 16 vCPUs (AMD EPYC, Intel Xeon).", "RPBE points that settle a saddle, and its search for lower states, in the DFT code, 3 runs (65 atoms): 274 to 901 s each on 16 vCPUs (AMD EPYC, Intel Xeon).", "RPBE single points that steer the search in the DFT code, 2 runs (65 atoms): 91 to 665 s each on 16 vCPUs (AMD EPYC, Intel Xeon)."]}